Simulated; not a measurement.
{"series": "dissociative adsorption, as the face changes (reaction: Bi(CH₃)₃(g) → Bi(CH₃)₂* + CH₃*; crystal: GaAs; cover of the other sites: none)", "what_changes": "the face", "about": "These values are gathered from the members' own records, and the series may have further members that aren't given here. A pair of members is compared in the methods that have both. The methods disagree on it if two put it in opposite orders, each by more than any stated margin, and it's otherwise too close to tell if one is within that margin. Signs are counted likewise. A percentage is null where the mean size is within the margin. Agreement between methods doesn't show that they're right.", "quantities": [{"quantity": "the barrier from the lowest earlier minimum on the surface to the saddle, in eV", "methods_and_checks": ["Plane-wave PAW DFT on slabs in the DFT code, with no zero-point terms. A learned potential proposed the structures, r²SCAN+rVV10 converged them, and any other method is a single point on those. This sort of step missed our check against measurements. Against 3 measured activation energies of hydrides' and HCl's sticking on Si(001) and Ge(001), with zero-point terms added and the lowest of our mechanisms for each, r²SCAN+rVV10 was off by 0.33 eV on average (98% of their mean size), and too low in each. On the same structures the error was 0.26 eV (77%) in HSE06-D3(BJ), 0.21 eV (62%) in rev-vdW-DF2, 0.19 eV (57%) in RPBE. An apparent activation energy of sticking is only a rough measure of the saddle's energy from the gas. RPBE has no dispersion term, so can put a state that dispersion binds, as it does a large adsorbed molecule, far too high. The methods' agreement is therefore also counted without it."], "members": [{"member": "(001)-c(4×4)β, at the two atoms of one dimer (bare As and bare As)", "r²SCAN+rVV10": 2.07, "HSE06-D3(BJ)": 2.28, "rev-vdW-DF2": 1.95, "RPBE": 1.98}, {"member": "(110), at two bonded surface atoms (bare Ga and bare As)", "r²SCAN+rVV10": 1.19, "HSE06-D3(BJ)": 1.28, "rev-vdW-DF2": 1.17, "RPBE": 1.19}], "agreement": {"margin": 0.03, "all methods but RPBE": {"on_each_member's_sign": {"agree": 2, "disagree": 0}, "on_each_pair's_order": {"agree": 1, "disagree": 0}}, "all methods": {"on_each_member's_sign": {"agree": 2, "disagree": 0}, "on_each_pair's_order": {"agree": 1, "disagree": 0}}, "HSE06-D3(BJ) against r²SCAN+rVV10": {"on_each_member's_sign": {"agree": 2, "disagree": 0}, "on_each_pair's_order": {"agree": 1, "disagree": 0}, "mean_difference": 0.15, "mean_absolute_difference_as_percent_of_the_mean_size": 9.2, "mean_absolute_difference_in_changes_between_members_as_percent_of_their_mean_size": 13.6}, "rev-vdW-DF2 against r²SCAN+rVV10": {"on_each_member's_sign": {"agree": 2, "disagree": 0}, "on_each_pair's_order": {"agree": 1, "disagree": 0}, "mean_difference": -0.07, "mean_absolute_difference_as_percent_of_the_mean_size": 4.3, "mean_absolute_difference_in_changes_between_members_as_percent_of_their_mean_size": 11.4}, "RPBE against r²SCAN+rVV10": {"on_each_member's_sign": {"agree": 2, "disagree": 0}, "on_each_pair's_order": {"agree": 1, "disagree": 0}, "mean_difference": -0.045, "mean_absolute_difference_as_percent_of_the_mean_size": 2.8, "mean_absolute_difference_in_changes_between_members_as_percent_of_their_mean_size": 10.2}}}, {"quantity": "the largest rise on the whole way from the reactants to the products, any desorption included, in eV", "methods_and_checks": ["Plane-wave PAW DFT on slabs in the DFT code, with no zero-point terms. A learned potential proposed the structures, r²SCAN+rVV10 converged them, and any other method is a single point on those. This sort of step missed our check against measurements. Against 3 measured activation energies of hydrides' and HCl's sticking on Si(001) and Ge(001), with zero-point terms added and the lowest of our mechanisms for each, r²SCAN+rVV10 was off by 0.33 eV on average (98% of their mean size), and too low in each. On the same structures the error was 0.26 eV (77%) in HSE06-D3(BJ), 0.21 eV (62%) in rev-vdW-DF2, 0.19 eV (57%) in RPBE. An apparent activation energy of sticking is only a rough measure of the saddle's energy from the gas. RPBE has no dispersion term, so can put a state that dispersion binds, as it does a large adsorbed molecule, far too high. The methods' agreement is therefore also counted without it."], "members": [{"member": "(001)-c(4×4)β, at the two atoms of one dimer (bare As and bare As)", "r²SCAN+rVV10": 2.07, "HSE06-D3(BJ)": 2.28, "rev-vdW-DF2": 1.95, "RPBE": 2.28}, {"member": "(110), at two bonded surface atoms (bare Ga and bare As)", "r²SCAN+rVV10": 1.19, "HSE06-D3(BJ)": 1.28, "rev-vdW-DF2": 1.17, "RPBE": 1.24}], "agreement": {"margin": 0.03, "all methods but RPBE": {"on_each_member's_sign": {"agree": 2, "disagree": 0}, "on_each_pair's_order": {"agree": 1, "disagree": 0}}, "all methods": {"on_each_member's_sign": {"agree": 2, "disagree": 0}, "on_each_pair's_order": {"agree": 1, "disagree": 0}}, "HSE06-D3(BJ) against r²SCAN+rVV10": {"on_each_member's_sign": {"agree": 2, "disagree": 0}, "on_each_pair's_order": {"agree": 1, "disagree": 0}, "mean_difference": 0.15, "mean_absolute_difference_as_percent_of_the_mean_size": 9.2, "mean_absolute_difference_in_changes_between_members_as_percent_of_their_mean_size": 13.6}, "rev-vdW-DF2 against r²SCAN+rVV10": {"on_each_member's_sign": {"agree": 2, "disagree": 0}, "on_each_pair's_order": {"agree": 1, "disagree": 0}, "mean_difference": -0.07, "mean_absolute_difference_as_percent_of_the_mean_size": 4.3, "mean_absolute_difference_in_changes_between_members_as_percent_of_their_mean_size": 11.4}, "RPBE against r²SCAN+rVV10": {"on_each_member's_sign": {"agree": 2, "disagree": 0}, "on_each_pair's_order": {"agree": 1, "disagree": 0}, "mean_difference": 0.13, "mean_absolute_difference_as_percent_of_the_mean_size": 8.0, "mean_absolute_difference_in_changes_between_members_as_percent_of_their_mean_size": 18.2}}}, {"quantity": "the saddle's energy from the gas, in eV", "methods_and_checks": ["Plane-wave PAW DFT on slabs in the DFT code, with no zero-point terms. A learned potential proposed the structures, r²SCAN+rVV10 converged them, and any other method is a single point on those. This sort of step missed our check against measurements. Against 3 measured activation energies of hydrides' and HCl's sticking on Si(001) and Ge(001), with zero-point terms added and the lowest of our mechanisms for each, r²SCAN+rVV10 was off by 0.33 eV on average (98% of their mean size), and too low in each. On the same structures the error was 0.26 eV (77%) in HSE06-D3(BJ), 0.21 eV (62%) in rev-vdW-DF2, 0.19 eV (57%) in RPBE. An apparent activation energy of sticking is only a rough measure of the saddle's energy from the gas. RPBE has no dispersion term, so can put a state that dispersion binds, as it does a large adsorbed molecule, far too high. The methods' agreement is therefore also counted without it."], "members": [{"member": "(001)-c(4×4)β, at the two atoms of one dimer (bare As and bare As)", "r²SCAN+rVV10": 1.48, "HSE06-D3(BJ)": 1.36, "rev-vdW-DF2": 1.43, "RPBE": 2.28}, {"member": "(110), at two bonded surface atoms (bare Ga and bare As)", "r²SCAN+rVV10": 0.29, "HSE06-D3(BJ)": 0.1, "rev-vdW-DF2": 0.45, "RPBE": 1.24}], "agreement": {"margin": 0.03, "all methods but RPBE": {"on_each_member's_sign": {"agree": 2, "disagree": 0}, "on_each_pair's_order": {"agree": 1, "disagree": 0}}, "all methods": {"on_each_member's_sign": {"agree": 2, "disagree": 0}, "on_each_pair's_order": {"agree": 1, "disagree": 0}}, "HSE06-D3(BJ) against r²SCAN+rVV10": {"on_each_member's_sign": {"agree": 2, "disagree": 0}, "on_each_pair's_order": {"agree": 1, "disagree": 0}, "mean_difference": -0.155, "mean_absolute_difference_as_percent_of_the_mean_size": 17.5, "mean_absolute_difference_in_changes_between_members_as_percent_of_their_mean_size": 5.9}, "rev-vdW-DF2 against r²SCAN+rVV10": {"on_each_member's_sign": {"agree": 2, "disagree": 0}, "on_each_pair's_order": {"agree": 1, "disagree": 0}, "mean_difference": 0.055, "mean_absolute_difference_as_percent_of_the_mean_size": 11.9, "mean_absolute_difference_in_changes_between_members_as_percent_of_their_mean_size": 17.6}, "RPBE against r²SCAN+rVV10": {"on_each_member's_sign": {"agree": 2, "disagree": 0}, "on_each_pair's_order": {"agree": 1, "disagree": 0}, "mean_difference": 0.875, "mean_absolute_difference_as_percent_of_the_mean_size": 98.9, "mean_absolute_difference_in_changes_between_members_as_percent_of_their_mean_size": 12.6}}}, {"quantity": "the adsorption energy, in eV", "methods_and_checks": ["Plane-wave PAW DFT on slabs in the DFT code, with no zero-point terms. A learned potential proposed the structures, r²SCAN+rVV10 converged them, and any other method is a single point on those. This sort of step missed our check against measurements. Against 3 measured activation energies of hydrides' and HCl's sticking on Si(001) and Ge(001), with zero-point terms added and the lowest of our mechanisms for each, r²SCAN+rVV10 was off by 0.33 eV on average (98% of their mean size), and too low in each. On the same structures the error was 0.26 eV (77%) in HSE06-D3(BJ), 0.21 eV (62%) in rev-vdW-DF2, 0.19 eV (57%) in RPBE. An apparent activation energy of sticking is only a rough measure of the saddle's energy from the gas. RPBE has no dispersion term, so can put a state that dispersion binds, as it does a large adsorbed molecule, far too high. The methods' agreement is therefore also counted without it."], "members": [{"member": "(001)-c(4×4)β, at the two atoms of one dimer (bare As and bare As)", "r²SCAN+rVV10": -0.59, "HSE06-D3(BJ)": -0.92, "rev-vdW-DF2": -0.52, "RPBE": 0.3}, {"member": "(110), at two bonded surface atoms (bare Ga and bare As)", "r²SCAN+rVV10": -0.91, "HSE06-D3(BJ)": -1.18, "rev-vdW-DF2": -0.72, "RPBE": 0.05}], "agreement": {"margin": 0.03, "all methods but RPBE": {"on_each_member's_sign": {"agree": 2, "disagree": 0}, "on_each_pair's_order": {"agree": 1, "disagree": 0}}, "all methods": {"on_each_member's_sign": {"agree": 0, "disagree": 2}, "on_each_pair's_order": {"agree": 1, "disagree": 0}}, "HSE06-D3(BJ) against r²SCAN+rVV10": {"on_each_member's_sign": {"agree": 2, "disagree": 0}, "on_each_pair's_order": {"agree": 1, "disagree": 0}, "mean_difference": -0.3, "mean_absolute_difference_as_percent_of_the_mean_size": 40.0, "mean_absolute_difference_in_changes_between_members_as_percent_of_their_mean_size": 18.8}, "rev-vdW-DF2 against r²SCAN+rVV10": {"on_each_member's_sign": {"agree": 2, "disagree": 0}, "on_each_pair's_order": {"agree": 1, "disagree": 0}, "mean_difference": 0.13, "mean_absolute_difference_as_percent_of_the_mean_size": 17.3, "mean_absolute_difference_in_changes_between_members_as_percent_of_their_mean_size": 37.5}, "RPBE against r²SCAN+rVV10": {"on_each_member's_sign": {"agree": 0, "disagree": 2}, "on_each_pair's_order": {"agree": 1, "disagree": 0}, "mean_difference": 0.925, "mean_absolute_difference_as_percent_of_the_mean_size": 123.3, "mean_absolute_difference_in_changes_between_members_as_percent_of_their_mean_size": 21.9}}}, {"quantity": "the reaction energy, in eV", "methods_and_checks": ["Plane-wave PAW DFT on slabs in the DFT code, with no zero-point terms. A learned potential proposed the structures, r²SCAN+rVV10 converged them, and any other method is a single point on those. This sort of step missed our check against measurements. Against 3 measured activation energies of hydrides' and HCl's sticking on Si(001) and Ge(001), with zero-point terms added and the lowest of our mechanisms for each, r²SCAN+rVV10 was off by 0.33 eV on average (98% of their mean size), and too low in each. On the same structures the error was 0.26 eV (77%) in HSE06-D3(BJ), 0.21 eV (62%) in rev-vdW-DF2, 0.19 eV (57%) in RPBE. An apparent activation energy of sticking is only a rough measure of the saddle's energy from the gas. RPBE has no dispersion term, so can put a state that dispersion binds, as it does a large adsorbed molecule, far too high. The methods' agreement is therefore also counted without it."], "members": [{"member": "(001)-c(4×4)β, at the two atoms of one dimer (bare As and bare As)", "r²SCAN+rVV10": -1.1, "HSE06-D3(BJ)": -1.5, "rev-vdW-DF2": -0.91, "RPBE": 0.04}, {"member": "(110), at two bonded surface atoms (bare Ga and bare As)", "r²SCAN+rVV10": -1.6, "HSE06-D3(BJ)": -1.96, "rev-vdW-DF2": -1.36, "RPBE": -0.39}], "agreement": {"margin": 0.03, "all methods but RPBE": {"on_each_member's_sign": {"agree": 2, "disagree": 0}, "on_each_pair's_order": {"agree": 1, "disagree": 0}}, "all methods": {"on_each_member's_sign": {"agree": 1, "disagree": 1}, "on_each_pair's_order": {"agree": 1, "disagree": 0}}, "HSE06-D3(BJ) against r²SCAN+rVV10": {"on_each_member's_sign": {"agree": 2, "disagree": 0}, "on_each_pair's_order": {"agree": 1, "disagree": 0}, "mean_difference": -0.38, "mean_absolute_difference_as_percent_of_the_mean_size": 28.1, "mean_absolute_difference_in_changes_between_members_as_percent_of_their_mean_size": 8.0}, "rev-vdW-DF2 against r²SCAN+rVV10": {"on_each_member's_sign": {"agree": 2, "disagree": 0}, "on_each_pair's_order": {"agree": 1, "disagree": 0}, "mean_difference": 0.215, "mean_absolute_difference_as_percent_of_the_mean_size": 15.9, "mean_absolute_difference_in_changes_between_members_as_percent_of_their_mean_size": 10.0}, "RPBE against r²SCAN+rVV10": {"on_each_member's_sign": {"agree": 1, "disagree": 1}, "on_each_pair's_order": {"agree": 1, "disagree": 0}, "mean_difference": 1.18, "mean_absolute_difference_as_percent_of_the_mean_size": 87.0, "mean_absolute_difference_in_changes_between_members_as_percent_of_their_mean_size": 14.0}}}]}